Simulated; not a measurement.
{"property": "formation energy and charge levels of a defect in a 2D semiconductor or insulator", "host": "monolayer HfSe₂ (1T)", "formula": "HfSe2", "defect": "Mn on a site of Hf", "symbol": "Mn_Hf", "series": ["Atoms on a site of Hf, in monolayer HfSe₂, with what is put in changing", "Monolayers with Mn on the site of a cation, with the host changing"], "method": "Plane-wave PAW DFT in our DFT code, on a free-standing monolayer that repeats only in its plane, with no symmetry and no vibrations. r²SCAN+rVV10 made 64 rough relaxations in a cell of 36 sites at one k-point, from different sites, remade bonds, random moves and net spins, and from the lowest neutral shapes among 120 relaxations in the learned potential PET-MAD and in another. r²SCAN+rVV10 relaxed the lowest few at each charge in the main cell of 108 sites at Γ, and HSE06, which has no dispersion here, relaxed the lowest few of those, and each charge's shape at the next. r²SCAN+rVV10 also tried HSE06's lowest. rev-vdW-DF2 relaxed only r²SCAN+rVV10's lowest, or failing that HSE06's. Each of these three functionals has its own lattice, which is held. Forces were brought under 0.025 eV/Å. The charges from −2 to +2 were tried. The screened hybrid is a single point on HSE06's structure. It is r²SCAN with a share of exact exchange that follows the sheet's calculated screening, from 8% at short range to 100% at long range. Spin–orbit coupling is only in the values that name it, which are single points with any moment along the normal. Each listed charge's lowest state in the main cell was tested by our DFT code's search for lower electronic states. A charged cell is corrected to a lone defect by our own form of the dielectric-slab correction (after Komsa and others, Phys. Rev. X 4, 031044), with r²SCAN+rVV10's static polarisabilities and the far atoms' potentials.", "lab_check_and_known_error": "This kind missed its lab check for levels, sites and ionisation energies, and passed it for the type of doping. The levels were measured by tunnelling in Mo and W dichalcogenides on substrates, while these sheets are free, and are themselves uncertain by 0.1 to 0.35 eV. With spin–orbit shifts added, HSE06's one-electron levels missed 21 measured depths by 0.30 eV on average (14% of the gap, against a mark of 10%), mostly by being shallower, and ordered 87% of clearly different pairs rightly. Its charge transition levels missed 12 by 0.29 eV (15%), the screened hybrid's by 0.27 (14%), and both ordered only 55% rightly. HSE06 had the measured type of doping in 24 of 26 cases, and the site, shape or spin in 10 of 14, some of them measured on thicker crystals, and two hosts' ionisation energies missed by 3% on average. Before doubtful measurements were set aside those were 25 of 29, 10 of 15 and, for three hosts, 6%. No formation energy was checked against a measurement. In r²SCAN+rVV10, and mostly in Mo and W dichalcogenides, a cell about twice as large moved formation energies and levels by 0.02 eV on average (under 1% of the mean energy or gap), though a shallow carrier's can move by 0.2. In that functional VASP repeated 49 formation energies to 0.02 eV on average (0.7% of their mean size), and 99 levels to under 0.01 eV (0.3% of the gap). In 59 cases from across this kind, a search with three times the starts found an HSE06 state that was over 0.1 eV lower (4% of a typical gap) at 10 of 195 charges, by up to 0.85 eV, though at none in a Mo or W dichalcogenide.", "definitions": "A defect counts as named while its guests stay near their sites and no other atom leaves its own by most of a bond. Other defects of the same atoms, such as swaps, weren't searched in full. Charge transition levels are thermodynamic, between the lowest shapes and spins found at each charge, and include the weakly screened energy of charging a sheet in vacuum. Of the band gaps, only the screened hybrid's and G₀W₀'s have that energy too, so a level just beyond another method's edge (a negative depth) can be inside a free sheet's gap. The screened hybrid's depths can be a few tenths of an eV too large, as its gap is mostly wider than G₀W₀'s and lacks spin–orbit coupling. A substrate or a dielectric would narrow the gap, and make donors and acceptors shallower. A carrier spreads over the cell if its mean weight on the outer half of the atoms is over 60% of that on all. A charge that is only such a carrier isn't counted, and a method that doesn't hold a charge has no value for its levels. A defect that is positive at mid-gap acts as a donor, and one that is negative as an acceptor, while a neutral one may still be a deep trap. There two charges are given where a level lies within 0.1 eV, and a neutral defect's spread carrier counts as given up. The screening length is 2π times the in-plane polarisability. One-electron levels are Kohn–Sham eigenvalues above that method's valence band, aligned by the far atoms with no charge correction. They're among the ten bands on either side of the last filled one, less those that spread over the cell. Without spin or spin–orbit coupling each holds two electrons. HSE06's solid reservoirs have r²SCAN+rVV10's cells, which are scaled to its own minimum unless they hold layers, chains or molecules. In a limit that is rich in one of the host's elements, the monolayer sets the other's, and no further compound is considered. A method in which the monolayer is unstable against its elements has no such limits. Heights count from the bent sheet, and nearest atoms are in Å from the defect's middle, with z along the normal. Moments are Hirshfeld's. A small v is a vacancy.", "notes": ["The functionals differ over magnetic metals, and HSE06 suits them least, so formation energies from metallic Mn are less sure, though the levels don't rest on that. In HSE06, r²SCAN+rVV10 and rev-vdW-DF2 that metal has 4.0, 2.8 and 0.5 μB, and a cohesion of 2.3, 3.3 and 4.0 eV an atom.", "At the charge +2, r²SCAN+rVV10 didn't hold a further hole at the defect.", "At the charge +1, r²SCAN+rVV10 didn't hold a further hole at the defect."], "host_values": {"lattice_constants_Å": {"HSE06": [3.771], "r²SCAN+rVV10": [3.755], "rev-vdW-DF2": [3.75]}, "bonds_in_HSE06_Å": {"Hf–Se": [2.68]}, "band_gap_eV": {"HSE06": 1.36, "screened hybrid": 2.06, "r²SCAN+rVV10": 0.95, "rev-vdW-DF2": 0.57, "r²SCAN+rVV10 with spin–orbit coupling": 0.78, "G₀W₀ from r²SCAN, on HSE06's structure": 2.03}, "valence_band_from_the_vacuum_eV": {"HSE06": -6.14, "screened hybrid": -6.49, "r²SCAN+rVV10": -5.9, "rev-vdW-DF2": -5.69, "r²SCAN+rVV10 with spin–orbit coupling": -5.71}, "static_screening_length_in_r²SCAN+rVV10_Å": 133.8, "formation_energy_eV_per_formula_unit": {"HSE06": -4.65, "r²SCAN+rVV10": -4.4, "rev-vdW-DF2": -3.82}}, "formation_energy_when_neutral_eV": {"from α-Mn and hcp Hf": {"HSE06": 3.18, "r²SCAN+rVV10": 2.92, "rev-vdW-DF2": 3.13}, "on the two limits": "They are lower bounds, since a guest's own compounds with the host's elements may form first, which can raise them by several eV.", "Hf-rich, with Mn from α-Mn": {"HSE06": 3.18, "r²SCAN+rVV10": 2.92, "rev-vdW-DF2": 3.13}, "Se-rich, with Mn from α-Mn": {"HSE06": -1.47, "r²SCAN+rVV10": -1.49, "rev-vdW-DF2": -0.69}}, "charge_with_the_Fermi_level_at_mid_gap": {"HSE06": "-1", "screened hybrid": "-1", "r²SCAN+rVV10": "0 or -1", "rev-vdW-DF2": "0"}, "charges_stable_within_the_gap": {"HSE06": [0, -1, -2], "screened hybrid": [0, -1, -2]}, "charge_transition_levels": [{"transition": "(0/-1)", "from_the_vacuum_eV": {"HSE06": -5.7, "screened hybrid": -5.62, "r²SCAN+rVV10": -5.39, "rev-vdW-DF2": -5.18, "r²SCAN+rVV10 with spin–orbit coupling": -5.39}, "above_the_valence_band_eV": {"HSE06": 0.43, "screened hybrid": 0.87, "r²SCAN+rVV10": 0.51, "rev-vdW-DF2": 0.51, "r²SCAN+rVV10 with spin–orbit coupling": 0.33}, "below_the_conduction_band_eV": {"HSE06": 0.93, "screened hybrid": 1.18, "r²SCAN+rVV10": 0.45, "rev-vdW-DF2": 0.06, "r²SCAN+rVV10 with spin–orbit coupling": 0.45}}, {"transition": "(-1/-2)", "from_the_vacuum_eV": {"HSE06": -5.15, "screened hybrid": -5.08, "r²SCAN+rVV10": -4.87, "rev-vdW-DF2": -4.69, "r²SCAN+rVV10 with spin–orbit coupling": -4.86}, "above_the_valence_band_eV": {"HSE06": 0.99, "screened hybrid": 1.42, "r²SCAN+rVV10": 1.03, "rev-vdW-DF2": 1.0, "r²SCAN+rVV10 with spin–orbit coupling": 0.85}, "below_the_conduction_band_eV": {"HSE06": 0.37, "screened hybrid": 0.64, "r²SCAN+rVV10": -0.08, "rev-vdW-DF2": -0.43, "r²SCAN+rVV10 with spin–orbit coupling": -0.07}}], "agreement_of_the_methods": "HSE06, r²SCAN+rVV10 and rev-vdW-DF2 agree on the sign of the formation energy from the elements, and span 0.26 eV, or 8% of the largest. HSE06, screened hybrid, r²SCAN+rVV10 and rev-vdW-DF2 disagree on its charge at mid-gap, though a level lies close to there. From the vacuum, the 4 functionals' (0/-1) levels span 0.52 eV, or 38% of HSE06's gap. From the vacuum, the 4 functionals' (-1/-2) levels span 0.46 eV, or 34% of HSE06's gap.", "states": [{"charge": 0, "method": "HSE06", "net_spin_μB": 3, "structure": "One Mn lies on a site of Hf, with 6 Se at 2.56 Å and 6 Hf at 3.74 Å.", "largest_moments_μB": ["Mn 3.70", "Se -0.11", "Se -0.11", "Se -0.11", "Se -0.11", "Se -0.11", "Se -0.11"], "Bader_charges_e": ["Mn +1.19"], "one_electron_levels_in_the_gap_eV": {"HSE06": ["0.79 (×2): up, empty, 63% on Se, 21% on Mn, 16% on Hf"], "r²SCAN+rVV10 with spin–orbit coupling": ["0.41 (×2): empty"]}, "nearest_atoms": ["Mn 0.00 0.00 0.01", "Se 1.79 1.03 -1.50", "Se 0.00 -2.07 -1.50", "Se -1.79 1.03 -1.50", "Se 1.79 -1.03 1.51", "Se -1.79 -1.03 1.51", "Se 0.00 2.07 1.51", "Hf -1.87 3.24 0.01", "Hf 3.74 0.00 0.01", "Hf 1.87 3.24 0.01", "Hf -3.74 0.00 0.01", "Hf -1.87 -3.24 0.01", "Hf 1.87 -3.24 0.01"], "next_states_found": [{"higher_by_eV": {"HSE06": 0.22}, "net_spin_μB": 3, "structure": "One Mn lies on a site of Hf, with 6 Se at 2.56 (×4) and 2.83 (×2) Å and 6 Hf at 3.67 (×2) and 3.73 (×4) Å. The sheet bends by 0.1 Å across the cell. Its moments are opposed (a broken-symmetry state), so this isn't a true gap between multiplets."}, {"higher_by_eV": {"HSE06": 0.22}, "net_spin_μB": 5, "structure": "One Mn lies on a site of Hf, with 6 Se at 2.56 (×4) and 2.83 (×2) Å and 6 Hf at 3.67 (×2) and 3.73 (×4) Å."}]}, {"charge": -1, "method": "HSE06", "net_spin_μB": 4, "structure": "One Mn lies on a site of Hf, with 6 Se at 2.57 (×4) and 2.83 (×2) Å and 6 Hf at 3.67 (×2) and 3.73 (×4) Å. The sheet bends by 0.1 Å across the cell.", "largest_moments_μB": ["Mn 4.09", "Se -0.07", "Se -0.07", "Se -0.07", "Se -0.07", "Se 0.06", "Se 0.06"], "Bader_charges_e": ["Mn +1.21"], "one_electron_levels_in_the_gap_eV": {"HSE06": ["0.98: up, empty, 61% on Se, 22% on Mn, 17% on Hf"], "r²SCAN+rVV10 with spin–orbit coupling": ["0.53: empty"]}, "charge_correction_eV": 0.45, "nearest_atoms": ["Mn 0.00 0.00 0.00", "Se 1.85 -1.00 1.47", "Se -0.06 -2.10 -1.47", "Se -1.85 1.00 -1.47", "Se 0.06 2.10 1.47", "Se -1.94 -1.12 1.72", "Se 1.94 1.12 -1.72", "Hf -1.84 3.18 0.00", "Hf 1.84 -3.18 0.00", "Hf 1.90 3.20 -0.17", "Hf -1.90 -3.20 0.17", "Hf 3.72 0.04 -0.17", "Hf -3.72 -0.04 0.17"]}, {"charge": -2, "method": "HSE06", "net_spin_μB": 5, "structure": "One Mn lies on a site of Hf, with 6 Se at 2.74 Å and 6 Hf at 3.68 Å.", "largest_moments_μB": ["Mn 4.52"], "Bader_charges_e": ["Mn +1.20"], "one_electron_levels_in_the_gap_eV": {"HSE06": ["0.06 (×2): up, filled, 72% on Se, 17% on Mn, 11% on Hf"], "r²SCAN+rVV10 with spin–orbit coupling": ["0.19 (×2): filled"]}, "charge_correction_eV": 1.8, "nearest_atoms": ["Mn 0.00 0.00 0.00", "Se 1.94 1.12 -1.58", "Se -1.94 -1.12 1.58", "Se 0.00 2.24 1.59", "Se 1.94 -1.12 1.59", "Se 0.00 -2.24 -1.59", "Se -1.94 1.12 -1.59", "Hf -1.84 3.18 0.00", "Hf 1.84 -3.18 0.00", "Hf 3.68 0.00 0.01", "Hf 1.84 3.18 0.01", "Hf -1.84 -3.18 -0.01", "Hf -3.68 0.00 -0.01"]}], "lowest_neutral_shapes_of_the_search": [{"method": "r²SCAN+rVV10, roughly, in the small cell", "above_the_lowest_eV": 0.0, "net_spin_μB": 3, "structure": "One Mn lies on a site of Hf, with 6 Se at 2.54 Å and 6 Hf at 3.73 Å."}, {"method": "r²SCAN+rVV10, roughly, in the small cell", "above_the_lowest_eV": 0.85, "net_spin_μB": 5, "structure": "One Mn lies on a site of Hf, with 6 Se at 2.54 (×4) and 2.83 (×2) Å and 6 Hf at 3.69 (×2), 3.73 (×2) and 3.74 (×2) Å."}], "run_times": ["r²SCAN+rVV10 single point in our DFT code (36 atoms): 17 s on 4 vCPUs (AMD EPYC).", "r²SCAN+rVV10 rough relaxations of the search, up to eight in turn, in our DFT code, 17 runs (36 atoms): 49 to 2,242 s each on 4 vCPUs (AMD EPYC, Intel Xeon).", "relaxations with a learned potential, and not DFT (36 atoms): 6 s on one shared H100.", "relaxations with the learned potential PET-MAD, and not DFT (36 atoms): 85 s on 16 vCPUs (AMD EPYC).", "r²SCAN+rVV10 single point in our DFT code, 5 runs (108 atoms): 53 to 277 s each on 16 vCPUs (AMD EPYC, Intel Xeon).", "r²SCAN+rVV10 relaxation in our DFT code, 9 runs (108 atoms): 135 to 1,016 s each on 16 vCPUs (AMD EPYC, Intel Xeon).", "HSE06 single point in our DFT code (108 atoms): 14 s on one H200.", "HSE06 relaxation in our DFT code, 9 runs (108 atoms): 21 to 45 s each on one H100.", "HSE06 search for a lower electronic state in our DFT code, 3 runs (108 atoms): 70 to 89 s each on one H100.", "r²SCAN+rVV10 search for a lower electronic state in our DFT code, 3 runs (108 atoms): 404 to 1,433 s each on 16 vCPUs (AMD EPYC, Intel Xeon).", "screened hybrid single point in our DFT code (108 atoms): 35 s on one H200.", "screened hybrid single point with a search for a lower electronic state in our DFT code, 3 runs (108 atoms): 126 to 153 s each on one H100.", "rev-vdW-DF2 single point in our DFT code (108 atoms): 38 s on 16 vCPUs (AMD EPYC).", "rev-vdW-DF2 relaxation with a search for a lower electronic state in our DFT code, 3 runs (108 atoms): 238 to 526 s each on 16 vCPUs (AMD EPYC, Intel Xeon).", "r²SCAN+rVV10 spin–orbit single point in our DFT code (108 atoms): 21 s on one H100.", "r²SCAN+rVV10 spin–orbit single point with a search for a lower electronic state in our DFT code, 3 runs (108 atoms): 44 to 63 s each on one H100."]}